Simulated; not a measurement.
{"formula": "KCaAsCl6", "space_group": "P312", "property": "effective masses", "method": {"name": "r²SCAN+rVV10 without spin–orbit coupling or phonons, as the bare bands' conductivity masses, averaged over each edge's carriers at 300 K", "program": "The DFT code and BoltzTraP2 26.3.1", "known_error": "We have no test on bands as narrow as its holes', whose masses depend strongly on the functional, and whose real carriers often hop as small polarons, while in our tests the electrons' masses of 12 semiconductors were 8% off HSE06's."}, "notes": ["A carrier's mass is the harmonic mean over directions.", "The distance to the next band is the least at one k-point, among the states within 0.1 eV of the edge.", "Coordinates of k are in the reciprocal axes of the conventional cell.", "The remaining notes are on the crystal's structure and ground state.", "The gap of a halide in r²SCAN+rVV10 is typically 25 to 35% too narrow, by our tests."], "structure": {"cell": {"a": 6.813, "c": 6.519}, "sites": [["K", "1a", 0, 0, 0], ["Ca", "1d", "1/3", "2/3", 0.5], ["As", "1f", "2/3", "1/3", 0.5], ["Cl", "6l", 0.3795, 0.0238, 0.7243]], "relaxed_in": "r²SCAN+rVV10", "starting_structure": "a calculated one from the Alexandria database"}, "values": {"electron_mass_mₑ": 1.7, "electron_masses_by_direction_mₑ": {"in the ab plane": 2.1, "along c": 1.2}, "electron_density_of_states_mass_mₑ": 2.6, "effective_density_of_conduction_states_at_300_K_per_cm3": 1e+20, "conduction_bottom_at": "near k = (0.33, 0.33, 0.24)", "distance_to_the_next_conduction_band_eV": 0.21, "hole_mass_mₑ": 9.6, "hole_masses_by_direction_mₑ": {"in the ab plane": 16, "along c": 5.3}, "hole_density_of_states_mass_mₑ": 13, "effective_density_of_valence_states_at_300_K_per_cm3": 1.2e+21, "valence_top_at": "A", "distance_to_the_next_valence_band_eV": 0.79}, "ground_state": {"method": "r²SCAN+rVV10", "program": "dft", "energy_above_hull_meV_per_atom": 62, "magnetic_order": "none"}, "run_times": {"this_property": ["r²SCAN+rVV10 single point with band energies, 3 runs (9 atoms, 4×4×4 k-mesh): from 18 s (bands at 25 k-points) to 30 s (bands at 37 k-points) on 4 vCPUs (Intel Xeon), summing to 66 s.", "r²SCAN+rVV10 single point with band energies, 3 runs (9 atoms, 4×4×4 k-mesh): from 12 s (bands at 191 k-points) to 26 s (bands at 320 k-points) on 16 vCPUs (Intel Xeon), summing to 60 s.", "BoltzTraP2, band interpolation and Boltzmann transport (9 atoms, 4 bands, 221 irreducible k-points): 4 s on 4 vCPUs (AMD EPYC).", "Together these used 21 vCPU-minutes."]}}